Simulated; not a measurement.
{"formula": "C14H19NO", "space_group": "Pc", "property": "band gap", "method": {"name": "HSE06, without phonons or spin–orbit coupling, but for the values that name the coupling", "program": "dft", "known_error": "In our tests on crystals of molecules or rare-gas atoms, HSE06's gap was 2 to 4.6 eV narrower than our G₀W₀'s and 3.8 narrower than one measured band gap, though 0.3 above one edge of absorption."}, "notes": ["HSE06's band edges were sought on its k-mesh, at points where the ground state's bands lie at or near their edges, and where its own levels pointed to a narrower gap. So a place that symmetry doesn't fix is usually taken from those bands, and is only rough.", "Coordinates of k are in the reciprocal axes of the conventional cell."], "values": {"band_gap_eV": 5.15, "gap_type": "indirect", "valence_top_at": "near k = (0.5, 0.31, 0)", "conduction_bottom_at": "Γ", "least_direct_gap_eV": 5.27, "least_direct_gap_at": "near k = (0.5, 0.18, 0)", "band_gap_with_spin_orbit_eV": 5.14}, "structure": {"cell": {"a": 5.013, "b": 8.875, "c": 13.496, "beta": 106.95}, "sites": [["C", "2a", 0, 0.0201, 0], ["C", "2a", 0.0874, 0.0906, 0.0906], ["C", "2a", 0.1697, 0.091, 0.4603], ["C", "2a", 0.194, 0.4546, 0.786], ["C", "2a", 0.1956, 0.3472, 0.8611], ["C", "2a", 0.248, 0.2292, 0.5318], ["C", "2a", 0.3711, 0.0712, 0.1669], ["C", "2a", 0.4209, 0.4494, 0.2974], ["C", "2a", 0.4238, 0.6651, 0.716], ["C", "2a", 0.4189, 0.0896, 0.7089], ["C", "2a", 0.4246, 0.3354, 0.9485], ["C", "2a", 0.4808, 0.7983, 0.1323], ["C", "2a", 0.6491, 0.4611, 0.3857], ["C", "2a", 0.6507, 0.432, 0.961], ["H", "2a", 0.0187, 0.2725, 0.8519], ["H", "2a", 0.0156, 0.4629, 0.7173], ["H", "2a", 0.0599, 0.2702, 0.549], ["H", "2a", 0.1501, 0.1562, 0.3185], ["H", "2a", 0.2383, 0.1256, 0.7328], ["H", "2a", 0.2481, 0.3546, 0.1472], ["H", "2a", 0.3156, 0.3178, 0.488], ["H", "2a", 0.366, 0.0367, 0.4579], ["H", "2a", 0.425, 0.2506, 1.0062], ["H", "2a", 0.5317, 0.0926, 0.127], ["H", "2a", 0.5351, 0.3098, 0.6721], ["H", "2a", 0.5942, 0.157, 0.3047], ["H", "2a", 0.5989, 0.0882, 0.7784], ["H", "2a", 0.6146, 0.3481, 0.1918], ["H", "2a", 0.6677, 0.1633, 0.6129], ["H", "2a", 0.8266, 0.3873, 0.3939], ["H", "2a", 0.8314, 0.4224, 0.0285], ["H", "2a", 0.789, 0.0388, 0.9504], ["H", "2a", 0.9452, 0.1649, 0.1147], ["O", "2a", 0.0145, 0.1327, 0.358], ["N", "2a", 0.4056, 0.1797, 0.2522]], "relaxed_in": "r²SCAN+rVV10", "starting_structure": "a measured one from the Crystallography Open Database"}, "ground_state": {"method": "r²SCAN+rVV10", "program": "dft", "energy_above_hull_meV_per_atom": 147, "band_gap_eV": 4.22, "magnetic_order": "none"}, "notes_on_the_results": {"notes": ["The gap with spin–orbit coupling is HSE06's, less the 0.01 eV that the coupling takes from the gap in r²SCAN on this structure."]}, "run_times": {"this_property": ["HSE06 single point with band energies (70 atoms, 18 k-points, bands at 8 k-points): 23 s on 32 vCPUs (AMD EPYC).", "r²SCAN single point, 2 runs (70 atoms): 10 s (20 k-points) and 24 s (72 k-points) on 16 vCPUs (AMD EPYC).", "r²SCAN single point with band energies, 2 runs (70 atoms, 20 k-points): 17 s (bands at 16 k-points) and 21 s (bands at 54 k-points) on 16 vCPUs (AMD EPYC).", "r²SCAN+SOC single point with band energies (70 atoms, 20 k-points, with a search for the band edges over many further k-points): 2.3 min on 16 vCPUs (AMD EPYC).", "Together these used 68 vCPU-minutes.", "Of these, the runs added for a study of the band edges with spin–orbit coupling (methods run: r²SCAN, r²SCAN+SOC) used 56 vCPU-minutes.", "A calculation may also rest on runs that weren't added for it."]}}